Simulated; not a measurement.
{"formula": "Ag6CuF8", "space_group": "C2/m", "property": "electric field gradients and quadrupole couplings", "method": {"name": "r²SCAN+U (U = 3 eV on Cu)", "program": "dft", "known_error": "In our tests on 74 crystals, none a known magnet or with a U, 83 quadrupole couplings lay typically 10% from the measured ones, but small ones can be far off, and in four salts with nearly degenerate d orbitals Fe's Mössbauer splittings were mostly 1.6 to 3 times too large."}, "notes": ["The gradients are for atoms at rest. Vzz is the tensor's principal value of largest size. A coupling is the size of eQVzz/h, for the isotope's tabulated quadrupole moment Q (Stone, IAEA, INDC(NDS)-0833, 2021). A site's number counts its element's sites in the structure's order.", "The gradients are those of the magnetic state, whose order, uneven filling of the orbitals or slight distortion can give a site a gradient or an asymmetry that the structure's symmetry forbids. Where it makes a site's atoms differ, the largest is given. An NQR line leaves out the hyperfine field of that order, which would split it.", "The remaining notes are on the crystal's structure and ground state.", "In our tests on five chlorides and bromides, the gap in r²SCAN with a U was up to 1.5 eV too narrow. We have tested no fluoride, whose gap may be several eV too narrow.", "r²SCAN+U can choose the wrong magnetic order, or give one to a crystal that really has none.", "Where Cu is beyond divalent, the gap and the moments can be false: r²SCAN with a U gave both to LaCuO₃, whose films are paramagnetic metals (Wang et al., arXiv:2504.07369, 2025).", "With a U, an order of the d orbitals can distort a crystal far more than it really does."], "caution": "Some of these results are doubtful; see the notes after them.", "values": {"sites": {"Ag1": {"Vzz_1e21_V_per_m2": 5.11, "asymmetry": 0.83}, "Ag2": {"Vzz_1e21_V_per_m2": 7.36, "asymmetry": 0.55}, "Cu": {"Vzz_1e21_V_per_m2": -22.5, "asymmetry": 0.05, "Vzz_axis": "at 89° to its shortest bond (to F)", "isotope": "63Cu", "quadrupole_coupling_size_MHz": 120, "highest_NQR_line_MHz": 59.9}, "F1": {"Vzz_1e21_V_per_m2": -1.79, "asymmetry": 0.79}, "F2": {"Vzz_1e21_V_per_m2": -3.56, "asymmetry": 0.27}, "F3": {"Vzz_1e21_V_per_m2": 7.26, "asymmetry": 0.38}}}, "structure": {"cell": {"a": 7.226, "b": 11.737, "c": 5.036, "beta": 93.43}, "sites": [["Ag", "4i", 0.4029, 0, 0.2508], ["Ag", "8j", 0.205, 0.1968, 0.7396], ["Cu", "2a", 0, 0, 0], ["F", "4h", 0, 0.3254, 0.5], ["F", "4i", 0.2681, 0, 0.7772], ["F", "8j", 0.121, 0.1188, 0.2112]], "relaxed_in": "r²SCAN+U (U = 3 eV on Cu)", "starting_structure": "a calculated one from the Alexandria database"}, "ground_state": {"method": "r²SCAN+U", "program": "dft", "energy_above_hull_meV_per_atom": 46, "magnetic_order": "ferromagnetic", "kind_of_order_is_decided_in_this_method": false}, "notes_on_the_results": {"notes": ["By Löwdin's projections, Cu's d orbitals hold 9.19 electrons, and dxy + dx²−y² − (dxz + dyz)/2 − dz² is −0.75, with z along the axis of Vzz. These counts move charge from anions to cations, so they compare only between sites with like neighbours, and to about 0.03 electron. A positive imbalance makes Vzz more positive, but uneven p orbitals, which aren't counted, often outweigh it.", "Where the asymmetry is near 1, Vzz's sign and axis say little.", "The remaining notes are on the crystal's structure and ground state.", "The crystal's relaxation began in space group P-31m with 15 atoms in the primitive cell, and didn't keep that symmetry.", "The magnetic order is undecided, since the lowest states are too close to rank with confidence.", "The electrons with a U may settle in several states, and this is the lowest that a search found in this cell."]}, "run_times": {"this_property": ["r²SCAN+U single point with electric field gradients (15 atoms, 200 k-points, spin-polarised): 27 s on 16 vCPUs (AMD EPYC).", "r²SCAN+U single point (15 atoms, 200 k-points, spin-polarised): 42 s on 16 vCPUs (AMD EPYC).", "Together these used 18 vCPU-minutes."]}}